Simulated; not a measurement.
{"material": "amorphous Si₉₀B₁₀ oxynitride with 20% N", "nominal_atomic_percent": {"B": 3.61, "N": 12.79, "O": 51.15, "Si": 32.46}, "how_its_cells_were_made": "The learned potential PET-MAD-S 1.6 cooled 6 melts of about 99 atoms (starting temperature 4200 to 4500 K) at 120 K/ps, with its pressure corrected to DFT's, to 45% of their starting temperature, and then to 300 K in a few ps. VASP, in r²SCAN+rVV10 without spin, then relaxed each glass's atoms and volume at 0 K. Springs kept the hot anions from pairing. So fast a quench leaves more disorder than a real glass has, and the composition may really crystallise or unmix.", "caution": "Some of these results are doubtful; see the notes after them.", "cells": 6, "density": {"method": "The volume that VASP's r²SCAN+rVV10 gave after the learned potential's quench.", "known_error": "It was 4% from the measured density (root mean square) in 45 oxide glasses and dense films.", "g_per_cm3": 2.2}, "thermal_conductivity": {"method": "Calculated by the harmonic theory of Allen and Feldman, in r²SCAN+rVV10 without spin, by our plane-wave PAW DFT code. That relaxed each cell's atoms again at its volume, to 0.003 eV/Å, and found its force constants by perturbation theory, at 500 eV and Γ. They were interpolated to 4×4×4 wavevectors, with the long-ranged forces of the Born charges. A mode's diffusivity sums its couplings to the others by the heat flux, and we gave that sum's delta function a Gaussian's standard deviation of 1.6 to 1.7 meV, which is four spacings of the lower half of the modes. The modes have Bose–Einstein statistics, and the structure is frozen at every temperature. Anharmonicity, the long free paths of sound waves, any electrons' heat and a film's interfaces are left out.", "known_error": "It usually reads low, and it failed its check on films. For about 55 bulk oxide glasses at room temperature, it gave a median 0.8 of the measured value, and 0.65 to 1.1 for eight in ten. About a quarter of those were measured as diffusivities, which we multiplied by our own heat capacities. For 19 oxide and nitride films the median was 0.8 too, but that range was 0.5 to 1.6, and it predicted the changes between one laboratory's films no better than assuming none. In–Zn and In–Ga–Zn oxides read 0.45 to 0.75, and no oxide of Hf or Zr could be checked. Other temperatures are nearly unchecked, and the cold values can be much lower still, as Si₃N₄'s was at 100 K.", "numerical_tests": "In tests on three to fourteen oxide cells each, other k-points, a higher cutoff or HSE06 moved the value at 300 K by under 2%. Twice the atoms moved Al₂O₃'s by 2%, and SiO₂'s by −1 ± 8%. VASP's force constants, with our own sum, agreed within 3% in two cells.", "cautions": ["Some of these results are doubtful; see the notes after them."], "at_300_k_w_per_m_k": 0.868, "its_standard_error_over_the_cells": 0.02, "by_cell_at_300_k_w_per_m_k": {"1": 0.84, "2": 0.829, "3": 0.961, "4": 0.817, "5": 0.866, "6": 0.893}, "thermal_diffusivity_at_300_k_mm2_per_s": 0.536, "by_temperature_w_per_m_k": {"100 K": 0.405, "150 K": 0.58, "200 K": 0.705, "250 K": 0.798, "300 K": 0.868, "400 K": 0.965, "500 K": 1.03, "600 K": 1.07}, "notes_on_the_results": {"cautions": ["In cell 2, some interpolated modes away from Γ are imaginary, and are left out."]}}, "minimum_thermal_conductivity": {"method": "Cahill and Pohl's formula, for comparison, with the speeds of sound from Voigt's averages of VASP's r²SCAN+rVV10 elastic constants. For those a learned potential proposed how the ions follow a strain.", "known_error": "For about 75 oxides and nitrides, the value at 300 K was a median 1.0 times the measured one, and 0.7 to 1.6 for eight in ten. Such cells' Young's moduli average about a fifth under the measured ones, so the speeds are probably a tenth low.", "longitudinal_and_transverse_speeds_km_per_s": [6.49, 3.81], "at_300_k_w_per_m_k": 1.1, "at_high_temperature_w_per_m_k": 1.3}, "thermodynamics": {"method": "Our harmonic sums over the same r²SCAN+rVV10 modes of our DFT code, at constant volume.", "known_error": "They weren't checked against measurements. They leave out anharmonicity, expansion, the glass transition and the configurational entropy.", "heat_capacity_j_per_g_k": {"100 K": 0.243, "150 K": 0.394, "200 K": 0.526, "250 K": 0.638, "300 K": 0.734, "400 K": 0.883, "500 K": 0.985, "600 K": 1.06}, "vibrational_entropy_at_300_k_j_per_k_and_mole_of_atoms": 13.0, "zero_point_energy_mev_per_atom": 109.0}, "vibrations": {"method": "Our sums over the same harmonic r²SCAN+rVV10 modes and Allen–Feldman diffusivities of our DFT code, with the cells pooled. A participation ratio is 1 where all atoms share a mode's energy equally.", "known_error": "They weren't checked against measurements. In four cells of various glasses, VASP's wavenumbers agreed within about 5 cm⁻¹ (root mean square). So small a cell describes the lowest band poorly, and overstates a localised mode's participation ratio.", "columns": ["per cent of the modes", "their mean diffusivity in mm²/s", "per cent of the conductivity at 300 K", "their mean participation ratio at Γ", "per cent of the infrared intensity at Γ, by the Born charges of every cell"], "by_wavenumber_per_cm": {"0 to 100": [4.6, 1.01, 15.1, 0.43, 0.0], "100 to 200": [10.5, 0.81, 26.5, 0.47, 0.2], "200 to 300": [11.5, 0.614, 20.4, 0.47, 0.8], "300 to 400": [13.1, 0.489, 16.6, 0.49, 3.7], "400 to 500": [10.8, 0.372, 9.1, 0.45, 7.9], "500 to 600": [6.2, 0.315, 3.7, 0.37, 2.7], "600 to 700": [5.7, 0.326, 2.8, 0.3, 3.1], "700 to 800": [7.2, 0.293, 2.6, 0.32, 5.4], "800 to 900": [7.4, 0.166, 1.2, 0.24, 10.5], "900 to 1000": [5.3, 0.122, 0.5, 0.14, 16.7], "1000 to 1100": [7.3, 0.2, 0.8, 0.19, 26.8], "1100 to 1200": [5.6, 0.249, 0.6, 0.19, 9.4], "1200 to 1300": [2.4, 0.147, 0.1, 0.08, 5.1], "1300 to 1400": [1.4, 0.078, 0.0, 0.04, 3.4], "1400 to 1500": [0.6, 0.118, 0.0, 0.04, 2.6], "1500 to 1600": [0.1, 0.179, 0.0, 0.02, 0.5], "1600 to 1700": [0.1, 0.03, 0.0, 0.02, 0.3], "1800 to 1900": [0.1, 0.059, 0.0, 0.02, 0.4], "1900 to 2000": [0.1, 0.024, 0.0, 0.02, 0.6]}}, "dielectric_response": {"method": "Perturbation theory in r²SCAN+rVV10 by our DFT code, on a shifted 2×2×2 mesh, with the ions' part from the harmonic modes at Γ. One soft mode can dominate that part in a cell, so these are medians over every cell.", "known_error": "These weren't themselves checked against measurements. In 356 oxide cells both constants were a median 2% above those of a method in VASP, whose static constant erred by about 25% against measured oxides. That one was 1.6 to 1.8 times too high for five of nine films with much La or Zr, and only 0.4 to 0.6 of the four highest measured constants, those of Nb₂O₅, SrTa₂O₆, LaLuO₃ and a bismuth borate.", "electronic_dielectric_constant": 2.34, "static_dielectric_constant": 4.17, "mean_born_charges_e": {"B": 2.05, "N": -1.92, "O": -1.65, "Si": 3.14}}, "notes_on_the_results": {"caution": ["In these cells, as last relaxed in r²SCAN+rVV10 by our DFT code, boron has only two neighbours within 2 Å at 3 of 22 sites. The learned potential's fast quench often leaves such atoms, which a real glass needn't have. In r²SCAN+rVV10, cells with them typically have a harmonic mode at 1,800 to 2,100 cm⁻¹, which cells without them lack."]}, "run_times": ["r²SCAN+rVV10 relaxation, perturbation theory with a field and Allen–Feldman sums in our DFT code, 6 runs (97 to 105 atoms): 430 to 699 s each on 16 vCPUs (AMD EPYC)."]}